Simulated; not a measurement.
{"title": "A matched pair for the selective deposition of HfO₂: HfCp₂Me₂, with no inhibitor, on Cu(111) and on ZrO₂", "precursor": "HfCp₂Me₂ [bis(cyclopentadienyl)dimethylhafnium]", "series": ["Selective deposition: each precursor, with no inhibitor, on two surfaces. The first is bare Cu(111), and the second is hydroxylated monoclinic ZrO₂(-111), with 4.5 bridging OH per nm²", "Selective deposition: HfCp₂Me₂ [bis(cyclopentadienyl)dimethylhafnium], with no inhibitor, on two surfaces. The first is bare Cu(111), and the second is each member in turn"], "method": "Plane-wave PAW DFT, on periodic slabs. Learned potentials quenched any glass and proposed the poses and paths, and r²SCAN+rVV10 refined the lowest, so it gives the structures, bond lengths and charges. The other functionals' energies are single points on those structures, with hybrids only where the slab has a gap. A lower pose or path may exist, and only a few sorts of first reaction were searched.", "known_errors": "Such calculations failed our test of whether they predict a measured selectivity. A kinetic rule, which we fixed beforehand, turned their energies into a call of growth on one surface, on the other, or with no selectivity. It was right for 22 of 50 published cases (44%), where always saying “no selectivity” is right for 25. Of the 25 selective cases it got 6 and had 3 backwards, and it called 9 of the other 25 selective. Where all the functionals agreed it was right for 19 of 38. On 24 further cases it got 11, as does that same guess. This tests the slabs, the energies and that rule together, and says nothing of any one energy's accuracy. The simpler comparisons of rates that are given here weren't tested themselves, and neither they nor the methods' agreement should be read as a forecast of whether or where a film grows. Each surface is one small, ideal patch, which is taken to stay as it is. A rate is that of the most reactive site that was found, however scarce, so a face with few such sites can seem as reactive as one with many. Steps, grain boundaries, dirt, later reactions, the precursor's decomposition in the gas and the growth of nuclei are left out, so a ratio of first steps' rates isn't a film's selectivity. This method's transition states missed our check against measurements: r²SCAN+rVV10 put 18 of 19, mostly of small molecules on silicon and metals, lower against the gas than experiments do, and was off by 0.38 eV on average (76% of their mean size, or 3.7 decades in a rate at 250 °C), and rev-vdW-DF2 by 0.30 eV (59%). A second check judged r²SCAN+rVV10's mean errors by pass marks that we fixed beforehand. Its measurements are mostly of small molecules, and its desorptions mostly of weakly bound ones, near 200 K. The 55 free-energy barriers to desorption from metals were 22% off, mostly too high, which passes, but is no better than guessing one value for all (rev-vdW-DF2 was 30% off, mostly too low, and misses). Without Au and Ag r²SCAN+rVV10's error is 32%, which would miss. The 31 on bare oxides and graphite were 18% off, which passes (rev-vdW-DF2 was 29% off, and misses). The 20 prefactors of desorption were 1.5 decades off, mostly too high, which only just passes, but is no better than guessing one value for all. The 16 free-energy barriers to a first reaction on metals were 26% off, mostly too low, which misses (rev-vdW-DF2 was 26% off, mostly too low, and misses). The 14 free-energy barriers to a layer's decomposition on metals were 51% off, mostly too high, which misses, and is no better than guessing one value for all (rev-vdW-DF2 was 50% off, and misses). The worst was four times too high, in a perfect layer that left its fragments no free site, and 3 more layers gave no value. The 10 chances that a precursor reacts at a collision were 4.2 decades off, too high in 8, which misses, and is no better than guessing one value for all (rev-vdW-DF2 was 4.0 decades off, too high in 8, and misses). About half of those references are our estimates from the dose that saturates a face, whereas the calculation is for its best site. The 12 chances that H₂ or CH₄ reacts at a collision with a metal were 1.6 decades off, too high in 12, which passes (rev-vdW-DF2 was 1.0 decades off, too high in 10, and passes). The 43 full layers' densities were 27% off, which misses. On metals the outcome was right for 42 of 43 molecules that react on heating, and 18 of 27 that leave whole, which misses. Another 5 of its slowest cases hadn't ended. No rate was checked for a precursor of Mo, Ru or Hf, on a native oxide, or for any precursor on a layer.", "definitions": "Energies are electronic ones, in eV, with no zero-point term. A binding energy, a top and a reaction energy count from the surface and the molecule apart, and are negative where they lie lower. A reaction's top is its highest saddle, or what stands in for one, and its products may lie higher still. Its barrier is that top above the whole molecule's bound state, as it's given. No barrier was searched between that state and the gas or a path's start, so the desorption barrier is taken as the binding's size. A reaction's values are those of the site where its path was followed, and its product may lie lower at another. A table of the fastest reaction's rates takes each method's own fastest at each temperature. A star marks what is bound to the surface, and ·H a molecule or ligand that has taken up a hydrogen.", "rates": {"about": "Rates are by transition-state theory, from each named method's energies on r²SCAN+rVV10's structures, with a value for each temperature. The spread is the range of the methods' logarithms. rev-vdW-DF2 and optB88-vdW are close kin, so their agreement shows little. Gases are ideal, with their translation, rigid rotation, symmetry number and spin. Calculated vibrations are r²SCAN+rVV10's harmonic ones, of the whole molecule and of the surface's light atoms that it engages. A small imaginary one counts as real, and any under 50 cm⁻¹ is raised to that. Estimated vibrations come from a rule of ours, which turns a gas's rigid motions into soft vibrations and is fitted to calculated ones, so their prefactors are only typical ones. On 919 calculated states, most of them outside that fit, it misses the free energy's thermal part by 12% on average (about 13-fold in a rate at 280 °C), and by far more with bulky ligands, so it's shifted to match a like calculated state where there is one. Every site is taken to cover 0.2 nm², to match the calculated one, to ignore its neighbours and to trap each molecule that strikes it while it's empty. Desorption follows from that by detailed balance. “At once” marks a constant over kT/h, about 10¹³ s⁻¹, where this theory fails and no spread is given. A reaction's rate is how fast an unreacted site is converted for good, if that were its only reaction. A product can fall back until its by-product leaves, or until a further step uses it up, which is assumed to take a second. Only the time that a site spends unreacted is counted, so a rate can exceed that step's. An H atom that splits off an arriving molecule on a metal is assumed not to return. The rate includes the wait for a molecule, so it can't exceed the collisions, and methods that all reach that limit may still differ on the barrier. Tunnelling, other conformers and a weakly bound molecule's free gliding are left out, so the spread isn't the whole error. These are single steps on an ideal face, and not rates of growth.", "celsius": [150, 250, 350], "pressures_Pa": {"precursor": 10}}, "surfaces": {"Cu(111)": {"is": "bare Cu(111)", "work_function_eV": {"r²SCAN+rVV10": 4.93}}, "ZrO₂": {"is": "hydroxylated monoclinic ZrO₂(-111), with 4.5 bridging OH per nm²", "note": "Every OH bridges two Zr, whereas half of those on the like face of HfO₂ are terminal, so the two differ in their sites as well as their cation.", "slab's_band_edges_from_the_vacuum_eV": {"r²SCAN+rVV10": {"highest_filled": -6.52, "lowest_empty": -2.09}, "HSE06-D3(BJ)": {"highest_filled": -7.22, "lowest_empty": -1.67}}}}, "precursor_on_the_clean_surfaces": {"Cu(111)": {"cell": "0.88 nm², 64 atoms before the gas, 4×4 k-points and 510 eV", "whole_molecule": {"held_by": "no bond or hydrogen bond, going by distances", "shortest_distances_Å": {"its H to the face's Cu": 1.99}, "bader_charge_of_the_bound_molecule_e": 0.03, "binding_energy_eV": {"r²SCAN+rVV10": -0.93, "rev-vdW-DF2": -0.69, "optB88-vdW": -0.87, "spread": "0.24 eV (26%)"}, "vibrations": "calculated", "desorption": {"log10_prefactor_per_second_at_250_C": 17.3, "log10_rate_constant_per_second": {"r²SCAN+rVV10": [7.1, 9.0, 10.4], "rev-vdW-DF2": [9.9, 11.3, 12.3], "optB88-vdW": [7.8, 9.7, 10.9], "spread": [2.8, 2.3, 1.9]}}}, "fastest_reaction_by_r²SCAN+rVV10_at_250_C": {"equation": "HfCp₂Me₂ → C₁₂H₁₅Hf* + H*, by C–H scission", "doubts": ["Some of these results are doubtful; see the notes after them."], "sort": "scission of one of its C–H bonds", "lengths_at_its_top_Å": {"C–H, parting": 1.7}, "bader_charge_of_the_gas's_atoms_at_its_end_e": -0.74, "barrier_eV": {"r²SCAN+rVV10": 1.18, "rev-vdW-DF2": 1.3, "optB88-vdW": 1.38, "spread": "0.20 eV (17%)"}, "top_eV": {"r²SCAN+rVV10": 0.25, "rev-vdW-DF2": 0.61, "optB88-vdW": 0.52, "spread": "0.36 eV (144%)"}, "reaction_energy_eV": {"r²SCAN+rVV10": -0.82, "rev-vdW-DF2": -0.26, "optB88-vdW": -0.34, "spread": "0.56 eV (68%)"}, "vibrations": "calculated", "log10_prefactor_per_second_at_250_C": 12.9, "notes_on_the_results": {"doubts": ["By r²SCAN+rVV10 at 250 °C its H could return within a second, so its rate holds only if that H is carried off.", "Its reaction energy is that of a lower form of the product, to which no way was calculated."]}}, "log10_rate_of_the_fastest_reaction_per_site_per_second": {"r²SCAN+rVV10": [-2.2, -1.9, -1.6], "rev-vdW-DF2": [-6.4, -5.3, -4.5], "optB88-vdW": [-5.3, -4.4, -3.8], "spread": [4.2, 3.4, 2.9]}, "other_reactions": [{"equation": "HfCp₂Me₂ → HfC₁₁H₁₃* + CH₃*", "doubts": ["Some of these results are doubtful; see the notes after them."], "r²SCAN+rVV10": {"top_eV": -0.33, "reaction_energy_eV": -0.92}, "notes_on_the_results": {"doubts": ["Its top is a constrained structure, and no saddle.", "At 250 °C its product mostly falls back.", "On its path the molecule comes near its periodic image, so the values include that contact."]}}, {"equation": "HfCp₂Me₂ → Hf(C₅H₅)₂Me* + Me*", "doubts": ["Its top is the highest structure on the lowest way through all that DFT's search calculated, and may be no true saddle.", "Some of these results are doubtful; see the notes after them."], "r²SCAN+rVV10": {"top_eV": -0.36, "reaction_energy_eV": -0.95}, "notes_on_the_results": {"doubts": ["At 250 °C its product mostly falls back.", "Its top has no imaginary vibration among the atoms that were moved, so it's very flat, or needs more of the face to move."]}}, {"equation": "HfCp₂Me₂ → Hf(C₅H₅)Me₂* + C₅H₅*", "doubts": ["Some of these results are doubtful; see the notes after them."], "r²SCAN+rVV10": {"top_eV": 0.23, "reaction_energy_eV": -0.96}, "notes_on_the_results": {"doubts": ["At 250 °C its product mostly falls back.", "On its path the molecule comes near its periodic image, so the values include that contact."]}}]}, "ZrO₂": {"cell": "1.33 nm², 126 atoms before the gas, 1×1 k-points and 540 eV", "doubts": ["Some of these results are doubtful; see the notes after them."], "whole_molecule": {"held_by": "1 bond between its C and the face's Zr", "shortest_distances_Å": {"its C to the face's Zr": 2.81}, "bader_charge_of_the_bound_molecule_e": 0.05, "binding_energy_eV": {"r²SCAN+rVV10": -1.08, "rev-vdW-DF2": -0.9, "optB88-vdW": -1.14, "HSE06-D3(BJ)": -1.4, "ωB97M-V": -1.12, "spread": "0.50 eV (46%)"}, "vibrations": "calculated", "desorption": {"log10_prefactor_per_second_at_250_C": 18.0, "log10_rate_constant_per_second": {"r²SCAN+rVV10": [6.6, 8.8, 10.3], "rev-vdW-DF2": [8.7, 10.5, 11.7], "optB88-vdW": [5.9, 8.3, 9.8], "HSE06-D3(BJ)": [2.8, 5.8, 7.7], "ωB97M-V": [6.1, 8.4, 9.9], "spread": [5.9, 4.7, 4.0]}}}, "fastest_reaction_by_r²SCAN+rVV10_at_250_C": {"equation": "O–H* + HfCp₂Me₂ → O–Hf(C₅H₅)₂Me* + CH₄", "sort": "exchange of its Me with the face's O–H", "lengths_at_its_top_Å": {"O–H, parting": 1.14, "Hf–C, parting": 2.63, "H–C, forming": 1.49, "Hf–O, forming": 2.13}, "barrier_eV": {"r²SCAN+rVV10": 0.42, "rev-vdW-DF2": 0.45, "optB88-vdW": 0.45, "HSE06-D3(BJ)": 0.49, "ωB97M-V": 0.55, "spread": "0.13 eV (31%)"}, "top_eV": {"r²SCAN+rVV10": -0.66, "rev-vdW-DF2": -0.45, "optB88-vdW": -0.68, "HSE06-D3(BJ)": -0.9, "ωB97M-V": -0.57, "spread": "0.45 eV (68%)"}, "reaction_energy_with_the_by_product_in_the_gas_eV": {"r²SCAN+rVV10": -2.59, "rev-vdW-DF2": -2.42, "optB88-vdW": -2.68, "HSE06-D3(BJ)": -2.88, "ωB97M-V": -2.59, "spread": "0.46 eV (18%)"}, "desorption_barrier_of_the_by_product_eV": {"r²SCAN+rVV10": 0.07, "rev-vdW-DF2": 0.0, "optB88-vdW": 0.08, "HSE06-D3(BJ)": 0.04, "ωB97M-V": 0.08, "spread": "0.08 eV"}, "vibrations": "calculated", "log10_prefactor_per_second_at_250_C": 12.0}, "log10_rate_of_the_fastest_reaction_per_site_per_second": {"r²SCAN+rVV10": [4.1, 3.8, 3.0], "rev-vdW-DF2": [3.0, 2.0, 1.3], "optB88-vdW": [4.1, 3.9, 3.2], "HSE06-D3(BJ)": [4.1, 4.1, 4.0], "ωB97M-V": [4.0, 3.2, 2.4], "spread": [1.1, 2.1, 2.7]}, "other_reactions": [{"equation": "HfCp₂Me₂ → Hf(C₅H₅)₂Me* + Me*", "doubts": ["Some of these results are doubtful; see the notes after them."], "r²SCAN+rVV10": {"top_eV": -0.5, "reaction_energy_eV": -1.25}, "notes_on_the_results": {"doubts": ["At 250 °C its product mostly falls back.", "Another proposed path, which might be lower, came to nothing in DFT.", "Its reaction energy is that of a lower form of the product, to which no way was calculated."]}}, {"equation": "O–H* + HfCp₂Me₂ → O–Hf(C₅H₅)Me₂* + CpH", "r²SCAN+rVV10": {"top_eV": -0.33, "reaction_energy_with_the_by_product_in_the_gas_eV": -0.53, "the_same_with_the_product_settled_to_a_lower_form_which_the_rates_do_not_use_eV": -0.7}, "notes_on_the_results": {"doubts": ["A path with a saddle 0.52 eV lower was passed over, for its poorer product or its other stages."]}}], "notes_on_the_results": {"doubts": ["The face has rearranged under the bound molecule, in that 1 of its Zr–O bonds parted. The binding includes that, and no barrier to it was searched for."]}}}, "comparison": {"about": "These are calculated steps on ideal slabs, and no forecast of whether or where a film grows, even where the methods agree. A rule that we built on such steps called 22 of 50 published cases of selective deposition rightly (44%), where always saying “no selectivity” gets 25. What follows comes from the same states as the rates above. The precursor's uptake is how often an empty site gains it for at least a second. Where the bound molecule stays that long, every collision is assumed to count, less any that a calculated saddle before that state turns back. Otherwise it's the collisions times the chance of its likeliest reaction that leaves its central atom there. It has a range where a product can fall back or carry that atom off, or where the whole molecule, if it ignored its neighbours, would fill most sites but leaves within a second, as the further step that uses that state up takes a second or no time. Where r²SCAN+rVV10 has a by-product leave within that second, its calculated exit is the further step, and gives no range.", "log10_of_the_precursor's_uptake_on_Cu(111)_over_that_on_ZrO₂": {"r²SCAN+rVV10": ["-6.3 to -2.3", "-5.6 to -2.7", "-4.6 to -2.4"], "rev-vdW-DF2": ["-9.4 to -5.6", "-7.3 to -4.5", "-5.8 to -3.8"], "optB88-vdW": ["-9.4 to -5.5", "-8.3 to -5.4", "-7.0 to -4.8"], "spread": [3.3, 2.7, 2.4]}, "at_250_C": "By r²SCAN+rVV10, on Cu(111) the precursor is taken up by reacting (HfCp₂Me₂ → C₁₂H₁₅Hf* + H*, by C–H scission), at about 10^-2 s⁻¹, or at very roughly 10^1 s⁻¹ if the product of another path (HfCp₂Me₂ → Hf(C₅H₅)₂Me* + Me*), which can fall back, is used up at once. On Cu(111) that holds only if the H that it loses doesn't return, which is unlikely unless it reacts further, as the step is uphill in free energy even with that H gone as H₂. On ZrO₂ the precursor is taken up by reacting (O–H* + HfCp₂Me₂ → O–Hf(C₅H₅)₂Me* + CH₄), at about 10^4 s⁻¹. Its calculated uptake is at least tenfold faster on ZrO₂ by all 3 methods."}, "run_times": {"about": "Measured hours of all the calculations that this pair draws on, most of which other records share. A card is a GPU.", "programs": ["dft", "dft", "PET-MAD-S 1.6.0", "dft-python", "simple-dftd3 1.7"], "r²SCAN+rVV10": {"core_hours": 1444.88}, "rev-vdW-DF2": {"core_hours": 74.32}, "optB88-vdW": {"core_hours": 77.2}, "HSE06-D3(BJ)": {"core_hours": 71.84, "card_hours": 0.01}, "ωB97M-V": {"core_hours": 284.09, "card_hours": 0.02}, "searches, and other runs": {"core_hours": 404.24, "card_hours": 0.12}}}